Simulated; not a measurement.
{"fragment": "SiH3SiH2", "formula": "Si2H5", "covered_by": "Cl*, 11 in the cell, or 9.9 a nm²", "face": "CoSi₂(111)", "about": "Part of a network of reactions for the thermal atomic layer deposition of CoSi2 on itself. The slab was cut from the crystal at rev-vdW-DF2's lattice (a = 5.349 Å), and is 10.7 Å thick, with its lowest 50% of atoms held and Si outermost. In rev-vdW-DF2 it had the lowest surface energy of 18 endings of 9 low-index faces that aren't polar, each in its smallest cell, at chemical potentials midway between those of the film's equilibria with its two neighbouring solids. In rev-vdW-DF2's tests of this slab with Cl, CO and an adatom, a finer k-mesh than the energies' moved an energy of adsorption by up to 0.02 eV (1.6%), a wider cell (where the site was the same) by 0.01 eV (1.2%), and more held layers by 0.09 eV (7.5%), where the percentages are of those energies' mean size.", "method": "Plane-wave PAW DFT in our DFT code. rev-vdW-DF2 made the structures and vibrations, from starts that learned potentials proposed, and r²SCAN+rVV10, optB88-vdW and RPBE are single points on those structures. optB88-vdW is close kin to rev-vdW-DF2, so their agreement shows little. RPBE has no dispersion, so it binds large fragments too weakly, to the slab and to each other. A star marks what is adsorbed. Energies are electronic, with no zero-point energy unless they say so. PET-MAD ran with D3 dispersion. The slab is Co36Si72, with its lowest 54 atoms held, in a cell of 1.12 nm² by 30 Å, with a dipole correction. Its k-mesh is 2×2 shifted for structures and 3×3 shifted for energies, which are extrapolated from a Gaussian smearing of 0.2 eV. Each energy had a search for lower electronic states. rev-vdW-DF2's also tested for a magnet, and the other methods have spin only where it found one. In a bond or a structure the slab's atoms are marked (s) and the layer's (l), and z is from the slab's highest atom under the layer alone. Atoms count as bonded within 1.22 times the sum of their covalent radii plus 0.1 Å, and hollows of different stacking aren't told apart. Wavenumbers are with the slab held still, so by the reduced mass the stretch of a bond to one of its atoms is too low, by up to about half where that atom is much the lighter. The layer is held still too, so the stretch of a heavy atom's bond to one of its light atoms can be several times too low. The layer's copies are spectators, and whatever the equation names is added to them. Every structure has that same count, which stay whole on the slab but are arranged anew, and its energy is taken against the layer alone, as its own search arranged it, which needn't be the lowest way. What is added can squeeze the spectators into the rest of a small cell, which can cost more than on a wide face at this coverage. Only a metal atom that is added, bare or in a complex, may bond to spectators, and not if one of its ligands is their like. Any other bond to one counts as another species, and so as another step. Whether such a layer would form, or last at a process's temperature, isn't tested here.", "the_layer_alone_in_rev-vdW-DF2": {"copies_by_their_bonds": {"Cl to 1 Si": 9, "Cl to 1 Co and 1 Si": 2}, "it_rebuilds_the_face": "It moves atoms of the slab by up to about 1.5 Å."}, "known_errors": ["Against 9 binding energies of H, O and small molecules on Ru, Rh and Ir, derived from measurements, the mean absolute error was 0.33 eV (29% of the mean size) in rev-vdW-DF2, 0.49 (43%) in r²SCAN+rVV10, 0.33 (29%) in optB88-vdW and 0.29 (25%) in RPBE. In rev-vdW-DF2, all of them were too strong. RPBE's error is mostly that of NH₃ and two alkanes, which it binds too weakly or not at all. In rev-vdW-DF2, 7 differences between them of over 0.2 eV (0.61 on average) were 25% off, and 100% had the right sign. So rev-vdW-DF2 missed our pass mark (0.2 eV and 25%, with differences under 50% off and 85% right in sign). Trends between faces are barely tested. No measured case had a halogen, a precursor or a large ligand, or was on Mo or a compound.", "That check is of clean faces. Among spectators only two values were checked, water's binding among O on Ru and CO's barrier to burning among O on Rh (with 0.44 of a layer, against the measured 0.5), and the mean absolute error was 0.18 eV (20% of the mean size) in rev-vdW-DF2, 0.33 (37%) in r²SCAN+rVV10, 0.18 (21%) in optB88-vdW and 0.27 (30%) in RPBE. These are too few for a pass.", "A lower arrangement may exist. A fragment that is no step's reactant has seldom had such a start.", "Of 161 random states and tops on covered faces, a search twice as long from another seed found one lower by over 0.1 eV for 29 (18%), by 1.12 eV at most, and only a higher one for 25. It found one for 1 of the 2 that had none.", "In 14 random cases with no spin in the narrower cells, VASP's r²SCAN+rVV10 gave the saddles' heights over their two ends within 0.008 eV of this program's on average (1.0% of their mean size), and 0.04 eV at worst."], "search": "The learned potential PET-MAD relaxed 121 starts, and then 64 changes to the lowest. One more had DFT's state on the clean face, held while the spectators settled. Some were set aside, as a spectator rose out of contact with the slab (43 starts); it bonded to a spectator (29 starts). Another learned potential relaxed the lowest again. DFT relaxed 6 of the proposed structures.", "reaction": "2 SiH4(g) → SiH3SiH2* + 1.5 H2(g)", "its_energy_eV": {"covered": {"rev-vdW-DF2": 0.53, "r²SCAN+rVV10": 0.8, "optB88-vdW": 0.41, "RPBE": 1.65, "range": "1.24 eV, 146% of their mean size (0.39 eV without RPBE)", "signs": "agree"}, "clean": {"rev-vdW-DF2": -1.31, "r²SCAN+rVV10": -1.72, "optB88-vdW": -1.04, "RPBE": -0.53}}, "rise_from_the_clean_face_eV": {"rev-vdW-DF2": 1.84, "r²SCAN+rVV10": 2.52, "optB88-vdW": 1.45, "RPBE": 2.18, "range": "1.07 eV, 54% of their mean size (1.07 eV without RPBE)", "signs": "agree"}, "in_rev-vdW-DF2": {"bonded": "Si to 1 Si", "bonded_on_the_clean_face": "Si to 1 Co and 1 Si (×2); H to 1 Co and 1 Si", "bonds_to_the_slab_Å": {"Si1–Si(s)": [2.43]}, "own_bonds_Å": {"Si1–H2": 1.49, "Si1–H3": 1.49, "Si1–Si4": 2.36, "Si4–H5": 1.49, "Si4–H6": 1.49, "Si4–H7": 1.5}, "bader_charge_e": 0.18, "bader_charges_e": {"Si1": 1.4, "H2": -0.62, "H3": -0.62, "Si4": 1.96, "H5": -0.64, "H6": -0.64, "H7": -0.64}, "work_function_eV": {"the_layer_alone": 5.69, "with_it": 5.61}, "wavenumbers_cm-1": "57 93 118 163 210 240 403 424 482 512 662 693 837 897 915 922 2132 2150 2152 2164 2180", "to_the_nearest_spectators_Å": ["H2–Cl(l) 2.66", "Si1–Cl(l) 3.14", "Si1–Cl(l) 3.20"], "structure_Å": "Si1 0.00 0.00 2.77; H2 -1.27 -0.41 3.45; H3 1.06 -0.96 3.19; Si4 0.47 2.10 3.73; H5 1.46 2.94 3.00; H6 -0.80 2.88 3.91; H7 1.02 1.78 5.08; Si(s) -0.52 0.02 0.40; Cl(l) -3.29 -1.59 2.20; Cl(l) 2.81 0.59 1.51; Cl(l) -2.28 1.26 0.92"}, "doubts": ["Some of these results are doubtful; see the notes after them."], "notes_on_the_results": {"doubts": ["SiH3SiH2*, with the layer, moves an atom of the slab by about 1.36 Å, so it doesn't simply lie on the face as that was cut.", "In rev-vdW-DF2 2 of 6 starts of SiH3SiH2* didn't stay as they were. The lowest of those moved an atom of the surface by 2.2 Å, 0.55 eV below the given state, which may be short-lived.", "SiH3SiH2* on the clean face is 0.34 eV higher in rev-vdW-DF2 in the lowest pose found with no bond past the usual limit."]}, "run_times": ["a search for a fragment's layers with the learned potential PET-MAD (126 atoms): 2,509 s on 16 vCPUs (AMD EPYC).", "anneals by molecular dynamics, and relaxations with a learned potential, and not DFT (119 atoms): 93 s on one shared H100.", "relaxations with a learned potential, and not DFT, 2 runs (119 to 126 atoms): 1 to 2 s each on one shared H100.", "rev-vdW-DF2 relaxation of a slab in our DFT code, 11 runs (119 to 126 atoms): 112 to 615 s each on 16 vCPUs (AMD EPYC, Intel Xeon).", "rev-vdW-DF2 single point on a slab in our DFT code, with a search for lower electronic states, 6 runs (119 to 126 atoms): 31 to 1,109 s each on 16 vCPUs (AMD EPYC, Intel Xeon).", "a search for a fragment's poses with the learned potential PET-MAD (115 atoms): 325 s on 16 vCPUs (AMD EPYC).", "a search for a fragment's poses among spectators with the learned potential PET-MAD (126 atoms): 1,642 s on 16 vCPUs (Intel Xeon).", "a search for spectators' places around a held fragment with the learned potential PET-MAD (126 atoms): 485 s on 16 vCPUs (Intel Xeon).", "r²SCAN+rVV10 single point on a slab in our DFT code, with a search for lower electronic states, 3 runs (119 to 126 atoms): 360 to 644 s each on 16 vCPUs (Intel Xeon).", "optB88-vdW single point on a slab in our DFT code, with a search for lower electronic states, 3 runs (119 to 126 atoms): 71 to 151 s each on 16 vCPUs (AMD EPYC, Intel Xeon).", "RPBE single point on a slab in our DFT code, with a search for lower electronic states, 3 runs (119 to 126 atoms): 49 to 90 s each on 16 vCPUs (AMD EPYC, Intel Xeon).", "rev-vdW-DF2 force constants of an adsorbate by finite differences in our DFT code, 2 runs (126 atoms): 601 to 950 s each on 16 vCPUs (Intel Xeon)."]}